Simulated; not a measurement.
{"series": "on bare Ru(0001): Ti(NMe₂)₄ loses one NMe₂ after another, the first as it arrives from the gas", "what_changes": "the number of ligands already lost", "about": "These values are gathered from the members' own records, and the series may have further members that aren't given here. A pair of members is compared in the methods that have both. The methods disagree on it if two put it in opposite orders, each by more than any stated margin, and it's otherwise too close to tell if one is within that margin. Signs are counted likewise. A percentage is null where the mean size is within the margin. Agreement between methods doesn't show that they're right.", "quantities": [{"quantity": "the barrier from the lowest earlier minimum on the surface to the saddle, in eV", "methods_and_checks": [{"for": ["0"], "about": "Plane-wave PAW DFT on slabs in the DFT code, with no zero-point terms. A learned potential proposed the structures, r²SCAN+rVV10 converged them, and any other method is a single point on those. This sort of step missed our check against measurements. Against 10 barriers from the gas to the dissociation of H₂, CH₄ and NH₃ on elemental metals, derived from experiments, r²SCAN+rVV10 was off by 0.34 eV on average (55% of their mean size), and too low in 9. Of 24 differences over 0.3 eV between those cases, r²SCAN+rVV10 had the right sign in 24, and was off by 0.26 eV (35%) on average. Most of the references are for a rigid face, where ours relaxes. That of H₂ on Ru is on the way in from the gas, where ours is a later saddle. No precursor was checked. RPBE has no dispersion term, so can put a state that dispersion binds, as it does a large adsorbed molecule, far too high. The methods' agreement is therefore also counted without it."}, {"for": ["1"], "about": "Plane-wave PAW DFT on slabs in the DFT code, with no zero-point terms. A learned potential proposed the structures, r²SCAN+rVV10 converged them, and any other method is a single point on those. This sort of step hasn't been checked against measurements. Where 17 of our saddles' energies from the gas were set against experiments, mostly for small molecules on silicon and metals, r²SCAN+rVV10 was off by 0.38 eV on average (70% of their mean size), and too low in 16. On the same structures the error was 0.30 eV (55%) in rev-vdW-DF2, 0.28 eV (51%) in RPBE. RPBE has no dispersion term, so can put a state that dispersion binds, as it does a large adsorbed molecule, far too high. The methods' agreement is therefore also counted without it."}], "members": [{"member": "0", "r²SCAN+rVV10": 0.77, "rev-vdW-DF2": 0.76, "RPBE": 0.8}, {"member": "1", "r²SCAN+rVV10": 0.67, "rev-vdW-DF2": 0.65, "RPBE": 0.7}], "agreement": {"margin": 0.03, "all methods but RPBE": {"on_each_member's_sign": {"agree": 2, "disagree": 0}, "on_each_pair's_order": {"agree": 1, "disagree": 0}}, "all methods": {"on_each_member's_sign": {"agree": 2, "disagree": 0}, "on_each_pair's_order": {"agree": 1, "disagree": 0}}, "rev-vdW-DF2 against r²SCAN+rVV10": {"on_each_member's_sign": {"agree": 2, "disagree": 0}, "on_each_pair's_order": {"agree": 1, "disagree": 0}, "mean_difference": -0.015, "mean_absolute_difference_as_percent_of_the_mean_size": 2.1, "mean_absolute_difference_in_changes_between_members_as_percent_of_their_mean_size": 10.0}, "RPBE against r²SCAN+rVV10": {"on_each_member's_sign": {"agree": 2, "disagree": 0}, "on_each_pair's_order": {"agree": 1, "disagree": 0}, "mean_difference": 0.03, "mean_absolute_difference_as_percent_of_the_mean_size": 4.2, "mean_absolute_difference_in_changes_between_members_as_percent_of_their_mean_size": 0.0}}}, {"quantity": "the largest rise on the whole way from the reactants to the products, any desorption included, in eV", "methods_and_checks": [{"for": ["0"], "about": "Plane-wave PAW DFT on slabs in the DFT code, with no zero-point terms. A learned potential proposed the structures, r²SCAN+rVV10 converged them, and any other method is a single point on those. This sort of step missed our check against measurements. Against 10 barriers from the gas to the dissociation of H₂, CH₄ and NH₃ on elemental metals, derived from experiments, r²SCAN+rVV10 was off by 0.34 eV on average (55% of their mean size), and too low in 9. Of 24 differences over 0.3 eV between those cases, r²SCAN+rVV10 had the right sign in 24, and was off by 0.26 eV (35%) on average. Most of the references are for a rigid face, where ours relaxes. That of H₂ on Ru is on the way in from the gas, where ours is a later saddle. No precursor was checked. RPBE has no dispersion term, so can put a state that dispersion binds, as it does a large adsorbed molecule, far too high. The methods' agreement is therefore also counted without it."}, {"for": ["1"], "about": "Plane-wave PAW DFT on slabs in the DFT code, with no zero-point terms. A learned potential proposed the structures, r²SCAN+rVV10 converged them, and any other method is a single point on those. This sort of step hasn't been checked against measurements. Where 17 of our saddles' energies from the gas were set against experiments, mostly for small molecules on silicon and metals, r²SCAN+rVV10 was off by 0.38 eV on average (70% of their mean size), and too low in 16. On the same structures the error was 0.30 eV (55%) in rev-vdW-DF2, 0.28 eV (51%) in RPBE. RPBE has no dispersion term, so can put a state that dispersion binds, as it does a large adsorbed molecule, far too high. The methods' agreement is therefore also counted without it."}], "members": [{"member": "0", "r²SCAN+rVV10": 0.77, "rev-vdW-DF2": 0.76, "RPBE": 1.35}, {"member": "1", "r²SCAN+rVV10": 0.67, "rev-vdW-DF2": 0.65, "RPBE": 0.7}], "agreement": {"margin": 0.03, "all methods but RPBE": {"on_each_member's_sign": {"agree": 2, "disagree": 0}, "on_each_pair's_order": {"agree": 1, "disagree": 0}}, "all methods": {"on_each_member's_sign": {"agree": 2, "disagree": 0}, "on_each_pair's_order": {"agree": 1, "disagree": 0}}, "rev-vdW-DF2 against r²SCAN+rVV10": {"on_each_member's_sign": {"agree": 2, "disagree": 0}, "on_each_pair's_order": {"agree": 1, "disagree": 0}, "mean_difference": -0.015, "mean_absolute_difference_as_percent_of_the_mean_size": 2.1, "mean_absolute_difference_in_changes_between_members_as_percent_of_their_mean_size": 10.0}, "RPBE against r²SCAN+rVV10": {"on_each_member's_sign": {"agree": 2, "disagree": 0}, "on_each_pair's_order": {"agree": 1, "disagree": 0}, "mean_difference": 0.305, "mean_absolute_difference_as_percent_of_the_mean_size": 42.4, "mean_absolute_difference_in_changes_between_members_as_percent_of_their_mean_size": 550.0}}}, {"quantity": "the reaction energy, in eV", "methods_and_checks": [{"for": ["0"], "about": "Plane-wave PAW DFT on slabs in the DFT code, with no zero-point terms. A learned potential proposed the structures, r²SCAN+rVV10 converged them, and any other method is a single point on those. This sort of step missed our check against measurements. Against 10 barriers from the gas to the dissociation of H₂, CH₄ and NH₃ on elemental metals, derived from experiments, r²SCAN+rVV10 was off by 0.34 eV on average (55% of their mean size), and too low in 9. Of 24 differences over 0.3 eV between those cases, r²SCAN+rVV10 had the right sign in 24, and was off by 0.26 eV (35%) on average. Most of the references are for a rigid face, where ours relaxes. That of H₂ on Ru is on the way in from the gas, where ours is a later saddle. No precursor was checked. RPBE has no dispersion term, so can put a state that dispersion binds, as it does a large adsorbed molecule, far too high. The methods' agreement is therefore also counted without it."}, {"for": ["1"], "about": "Plane-wave PAW DFT on slabs in the DFT code, with no zero-point terms. A learned potential proposed the structures, r²SCAN+rVV10 converged them, and any other method is a single point on those. This sort of step hasn't been checked against measurements. Where 17 of our saddles' energies from the gas were set against experiments, mostly for small molecules on silicon and metals, r²SCAN+rVV10 was off by 0.38 eV on average (70% of their mean size), and too low in 16. On the same structures the error was 0.30 eV (55%) in rev-vdW-DF2, 0.28 eV (51%) in RPBE. RPBE has no dispersion term, so can put a state that dispersion binds, as it does a large adsorbed molecule, far too high. The methods' agreement is therefore also counted without it."}], "members": [{"member": "0", "r²SCAN+rVV10": -4.08, "rev-vdW-DF2": -3.38, "RPBE": 0.21}, {"member": "1", "r²SCAN+rVV10": 0.28, "rev-vdW-DF2": 0.21, "RPBE": 0.04}], "agreement": {"margin": 0.03, "all methods but RPBE": {"on_each_member's_sign": {"agree": 2, "disagree": 0}, "on_each_pair's_order": {"agree": 1, "disagree": 0}}, "all methods": {"on_each_member's_sign": {"agree": 1, "disagree": 1}, "on_each_pair's_order": {"agree": 0, "disagree": 1}}, "rev-vdW-DF2 against r²SCAN+rVV10": {"on_each_member's_sign": {"agree": 2, "disagree": 0}, "on_each_pair's_order": {"agree": 1, "disagree": 0}, "mean_difference": 0.315, "mean_absolute_difference_as_percent_of_the_mean_size": 17.7, "mean_absolute_difference_in_changes_between_members_as_percent_of_their_mean_size": 17.7}, "RPBE against r²SCAN+rVV10": {"on_each_member's_sign": {"agree": 1, "disagree": 1}, "on_each_pair's_order": {"agree": 0, "disagree": 1}, "mean_difference": 2.02, "mean_absolute_difference_as_percent_of_the_mean_size": 103.9, "mean_absolute_difference_in_changes_between_members_as_percent_of_their_mean_size": 103.9}}}]}